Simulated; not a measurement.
{"formula": "Pd9PtAg2", "space_group": "P4/mmm", "property": "magnetic ground state among collinear orders", "method": {"name": "r²SCAN", "program": "dft", "known_error": "On metals with no moment on V to Ni or in an f shell in our tests, it told rightly whether a magnet has a net moment or is an antiferromagnet in 4 of 7, gave moments to 7 of 18 that have no magnetic order, and made weak magnets' moments several times too large. Its competing phases and elements may have used any of our builds. Put on one zero, their energies agreed within 0.13 meV per atom in nine of ten, but about one magnetic run in fifty ended in another state."}, "notes": ["The moments are spins alone, and a site's is that within a sphere whose radius is about 0.4 of its atom's shortest bond.", "A label such as Pd1 counts that element's sites, in the structure's order.", "The values with spin–orbit coupling rest on a further run, with no atom moved and the spins started along c. All the others leave it out.", "The magnetic orders were compared without spin–orbit coupling, which is strong on Pt, and can change which is lowest."], "caution": "Some of these results are doubtful; see the notes after them.", "structure": {"cell": {"a": 3.937, "c": 11.85}, "sites": [["Pd", "1a", 0, 0, 0], ["Pd", "2e", 0, 0.5, 0.5], ["Pd", "2g", 0, 0, 0.3323], ["Pd", "4i", 0, 0.5, 0.1636], ["Pt", "1c", 0.5, 0.5, 0], ["Ag", "2h", 0.5, 0.5, 0.3323]], "relaxed_in": "r²SCAN", "starting_structure": "a calculated one from the Alexandria database"}, "values": {"magnetic_order": "ferromagnetic", "kind_of_order_is_decided_in_this_method": true, "net_moment_μB_per_formula_unit": 2.62, "magnetisation_T": 0.17, "site_moments_μB": {"Pd1": 0.25, "Pd2": 0.2, "Pd3": 0.21, "Pd4": 0.32, "Pt": 0.41}, "spin_polarisation_at_fermi_level_percent": -36, "with_spin_orbit": {"sizes_of_spin_moments_μB": {"Pd": 0.28, "Pt": 0.39}, "net_spin_moment_μB_per_formula_unit": 2.81}, "without_it_on_the_same_k_points": {"sizes_of_spin_moments_μB": {"Pd": {"from": 0.27, "to": 0.39}, "Pt": 0.52}, "net_spin_moment_μB_per_formula_unit": 3.44}, "list_of_orders": [{"order": "parallel spins", "energy_meV_per_magnetic_atom": 0}, {"order": "no moments", "energy_meV_per_magnetic_atom": 6.0}]}, "ground_state": {"method": "r²SCAN", "program": "dft", "energy_above_hull_meV_per_atom": 17}, "notes_on_the_results": {"notes": ["By their coarse meshes of k-points, the list's energies can be several meV off.", "The polarisation is averaged over about 0.1 eV, and is negative since it favours the minority spin.", "DFT often gives a metal weak moments that the real one lacks, so this one's may not be real.", "This is the lowest state found from 12 collinear starts. The list's distances and energies, per magnetic atom, are from rougher runs with fewer k-points, on the structure relaxed from parallel spins. With the two compared states relaxed and with the full k-points, the best other state lies 6.5 meV per magnetic atom higher. The atoms that count as magnetic here are 7/9 of the Pd and all of the Pt."]}}